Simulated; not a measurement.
{"property": "migration barrier, by several methods", "host": "SiC", "host_structure": "3C", "defect": "interstitial Cu", "charge": 1, "unpaired_electrons": 0, "definition": "The highest point of the lowest path that was found on which the guest can travel without end in at least one direction, counted from the defect's lowest form (a form is a relaxed local minimum), at a fixed charge and spin. As for diffusion in equilibrium, the path needn't pass through that form, though a guest that starts there has to get out of it first. The guest may take a host atom's site while that atom stays beside it (within 3.3 Å for the lowest form, unless the path has a lower one, and about 4.7 Å on the way, or 0.3 Å more in the larger cell). It leaves out the energy to form the defect, and any trapping at others. That path is r²SCAN's, for travel in all three dimensions. A rough first look in r²SCAN tried the charges +2, +1 and 0, and set aside +2 and 0, for which it had no lowest form that held its carriers. This one was taken as the only one left. It needn't be the stable one at a given Fermi level.", "in_every_method": "The structures are r²SCAN's, in fixed supercells on the host's r²SCAN lattice, and the other methods' values are at those. A method shares the doubts of those that it builds on. There is no zero-point, thermal or spin–orbit term, and the two functionals have no added dispersion term. The values are for supercells with no spin polarisation, and a state with opposite moments on two parts of the defect can be lower. A charged cell has a uniform background, and no correction, which would nearly cancel in a barrier.", "check_against_measurements": "Only the two functionals were set against measurements of anything like this defect. The search can miss a lower form or path, which no later method would mend, and a measured barrier can include trapping or be along a harder direction.", "methods": [{"method": "r²SCAN", "program": "dft", "how": "Plane-wave PAW DFT, on the host's r²SCAN lattice, with the supercell fixed and all atoms free. Forms were relaxed from many starts and joined by climbing-image elastic bands, in r²SCAN at 420 eV, in 128 sites with one mean-value k-point. The search then went on from its low forms and hops in 250 sites with one mean-value k-point. In all it took 44 relaxations and 19 bands in r²SCAN. r²SCAN's barrier is from single points on the deciding structures, at 520 eV with 2×2×2 k-points. Those runs were made earlier, and aren't among the times below.", "known_error": "It missed 10 loosely measured barriers of interstitials, most in nitrides, by 0.43 eV on average (at worst 1.15 too low).", "barrier_eV": 1.72}, {"method": "HSE06", "program": "dft", "how": "r²SCAN's value, plus the change from r²SCAN to HSE06 in self-consistent single points, in 128 sites at 520 eV with one mean-value k-point.", "known_error": "With its own structures it did about as well as r²SCAN on those.", "barrier_eV": 1.69}, {"method": "RPA+ on r²SCAN's orbitals", "program": "dft", "how": "r²SCAN's value, plus the change from r²SCAN to exact exchange with random-phase correlation and a local short-range correction, evaluated once on r²SCAN's orbitals. That is for the whole cell of 128 sites at 500 eV, without the cores' correlation, at the one k-point (½, ½, 0).", "known_error": "It wasn't checked on this sort of defect, and was no nearer than r²SCAN to other guests' measured barriers. Another k-point moved its change by up to 0.24 eV in a test with a small gap, and by 0.03 or less in four others.", "barrier_eV": 1.71, "each_run_with_its_scf": ["23.1 minutes on 32 vCPUs, with 24 GiB", "22.1 minutes on 32 vCPUs, with 24 GiB"]}, {"method": "RPA+ on HSE06's orbitals", "program": "dft", "how": "HSE06's value, plus the change from HSE06 to exact exchange with random-phase correlation and a local short-range correction, evaluated once on HSE06's orbitals. That is for the whole cell of 128 sites at 500 eV, without the cores' correlation, at the one k-point (½, ½, 0).", "known_error": "It wasn't checked on this sort of defect, and was no nearer than r²SCAN to other guests' measured barriers. Other k-points moved its change by up to 0.05 eV in five hops in Si and Ge.", "barrier_eV": 1.71, "each_run_with_its_scf": ["28.1 minutes on 32 vCPUs, with 39 GiB", "28.0 minutes on 32 vCPUs, with 38 GiB"]}, {"method": "CCSD(T) embedded in RPA+", "program": "dft", "how": "The value in RPA+ on HSE06's orbitals, plus the change when coupled cluster with singles, doubles and perturbative triples replaces it for 50 electrons on and around 1 Cu, 4 C and 7 Si, in the same cell and at the same k-point. It keeps about 8 to 11 virtual natural orbitals for each occupied one, with an MP2 correction for more. The rest of the crystal stays in RPA+.", "known_error": "It wasn't checked on this sort of defect, and was no nearer than r²SCAN to other guests' measured barriers. A larger region or more virtual orbitals moved it by up to 0.03 eV in five simple closed-shell hops.", "doubts": ["Some of these results are doubtful; see the notes after them."], "barrier_eV": 1.9, "each_run_with_its_scf_and_rpa": ["54.5 minutes on 32 vCPUs, with 39 GiB", "59.5 minutes on 32 vCPUs, with 39 GiB"], "notes_on_the_results": {"doubts": ["The region's orbitals weren't clearly set apart from the rest in both structures, so the two regions may not be alike."]}}], "warnings_in_those_runs": {"correlation_precision": "With these settings, the correlated method runs partly below double precision."}, "structures": {"about": "r²SCAN's places in the smaller cell, in Å, of the atoms near the change, at the minimum and then at the saddle, where like atoms are paired by nearness. The saddle needn't lie beside the minimum, so the arrows needn't show a single hop, and an atom's periodic image may be nearer to the guest than the place that is shown. A star marks CCSD(T)'s region.", "unit_cell_ang": [[4.356, 0.0, 0.0], [0.0, 4.356, 0.0], [0.0, 0.0, 4.356]], "supercell_ang": [[0.0, 8.713, 8.713], [8.713, 0.0, 8.713], [8.713, 8.713, 0.0]], "atoms": ["Cu* 0.00 0.00 0.00 → -0.84 0.84 -0.82", "C* 1.14 1.14 -1.12 → 1.15 1.11 -1.10", "C* -1.14 -1.14 -1.12 → -1.11 -1.15 -1.10", "C* 1.13 -1.13 1.15 → 1.08 -1.08 1.09", "C* -1.13 1.13 1.15 → -1.11 1.11 1.16", "Si* -2.30 0.00 0.01 → -2.39 -0.11 0.11", "Si* 0.00 2.30 0.01 → 0.10 2.39 0.11", "Si* 0.00 0.00 -2.29 → 0.10 -0.10 -2.38", "Si* 2.30 0.00 0.01 → 2.19 0.00 0.01", "Si* 0.00 -2.30 0.01 → 0.00 -2.19 0.01", "Si* 0.00 0.00 2.31 → 0.00 0.00 2.20", "Si* -2.18 2.18 -2.17 → -2.19 2.19 -2.19", "C -3.29 1.10 -1.09 → -3.31 1.07 -1.07", "C -1.10 3.29 -1.09 → -1.07 3.31 -1.07", "C -1.10 1.10 -3.28 → -1.08 1.08 -3.30"]}, "run_times": ["r²SCAN single point, in the DFT code, 2 runs (129 atoms): 9 to 12 s each on 16 vCPUs (AMD EPYC).", "HSE06 single point, in the DFT code, 2 runs (129 atoms): 42 to 50 s each on 16 vCPUs (AMD EPYC).", "RPA+ single point on r²SCAN's orbitals, in the DFT code, 2 runs (129 atoms): 1,324 to 1,385 s each on 32 vCPUs (AMD EPYC).", "RPA+ single point on HSE06's orbitals, in the DFT code, 2 runs (129 atoms): 1,683 to 1,690 s each on 32 vCPUs (AMD EPYC).", "CCSD(T) within RPA+ single point on HSE06's orbitals, in the DFT code, 2 runs (129 atoms): 3,274 to 3,570 s each on 32 vCPUs (AMD EPYC)."]}